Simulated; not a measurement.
{"formula": "InMoO4", "space_group": "Cmmm", "property": "phonon spectrum", "method": {"name": "harmonic phonons by finite displacements in r²SCAN+U", "program": "The DFT code for the forces and phonopy 4.13 for the dynamical matrices, with our own scripts for the force constants, their interpolation and the sums", "known_error": "In our tests of r²SCAN on magnetic insulators, mostly with a U, the highest optical frequency at Γ, without any longitudinal shift, was typically 1% from the measured one and at worst 35% (17 crystals), and the entropy, which lacks the spins' part, up to 22% too low (4). Those tests had phonopy's usual interpolation, and not this one, which hasn't been tested against measurement. It's least sure for the softest sound waves, which it can make too stiff or too soft, and so for the displacements, above all in layers, chains or molecules."}, "notes": ["The force constants are from frozen waves at 8 distinct wavevectors, on a superlattice that is at least 11 Å across. 3 further waves were calculated apart, and the interpolation doesn't use them.", "The LO–TO splitting is from Born charges and ε∞ found by perturbation theory with PBEsol+U, on the crystal as relaxed in PBEsol+U, with a U of 4.38 eV on Mo, so the longitudinal modes and the highest frequency are less sure than the rest.", "The optical frequencies at Γ are without the shift of the longitudinal modes.", "The sums over the modes are given whether or not the crystal survives to each temperature, and leave out anharmonicity, thermal expansion and the spins' part.", "An instability between the calculated wavevectors could be missed, as could a weak one to a uniform strain.", "The Debye temperature is that of a Debye spectrum with the same mean frequency, and can lie far from the usual one, which rests on the sound waves.", "A negative frequency is an imaginary one.", "Wavevectors q are in the reciprocal axes of the conventional cell.", "The remaining notes are on the crystal's structure and ground state.", "The gap in r²SCAN+U may be too narrow, but a U on Mo or W can also open a gap in a crystal that is really a metal.", "r²SCAN+U can choose the wrong magnetic order, or give one to a crystal that really has none.", "A U can give moments to a compound with one d electron that really has none, as it does the metal SrVO₃, and VO₂, whose ions really pair."], "caution": "Some of these results are doubtful; see the notes after them.", "values": {"has_imaginary_modes": null, "highest_frequency_cm-1": 828, "optical_frequencies_at_gamma_cm-1": [29, 125, 177, 224, 277, 297, 338, 393, 420, 490, 499, 549, 577, 582, 801], "highest_longitudinal_frequency_at_gamma_cm-1": 820, "frequencies_at_zone_boundary_cm-1": {"q = (1, 0, 0)": [15, 57, 69, 100, 213, 217, 228, 315, 333, 354, 407, 420, 461, 501, 544, 594, 702, 814], "q = (1/2, 1/2, 0)": [20, 117, 147, 155, 194, 195, 208, 267, 278, 370, 381, 454, 461, 502, 511, 622, 784, 796], "q = (1, 0, 1/2)": [53, 88, 148, 168, 244, 248, 254, 265, 274, 358, 432, 449, 488, 488, 518, 547, 658, 769], "q = (0, 0, 1/2)": [111, 123, 155, 230, 233, 250, 273, 298, 303, 343, 393, 481, 492, 507, 551, 582, 648, 743], "q = (1/2, 1/2, 1/2)": [111, 112, 144, 148, 177, 266, 276, 280, 311, 367, 406, 470, 474, 483, 587, 638, 647, 721]}, "dispersion_cm-1": {"(ζ, 0, 0)": {"ζ = 0": [0, 0, 0, 29, 125, 224, 269, 277, 297, 366, 393, 420, 490, 499, 577, 582, 801, 820], "ζ = 1/4*": [30, 33, 77, 100, 140, 226, 251, 279, 286, 369, 389, 431, 491, 491, 577, 577, 797, 825], "ζ = 1/2*": [40, 54, 115, 174, 174, 197, 228, 285, 286, 376, 382, 450, 469, 495, 567, 580, 772, 828], "ζ = 3/4*": [29, 66, 108, 117, 203, 211, 227, 298, 325, 354, 401, 441, 459, 499, 552, 589, 727, 820], "ζ = 1": [15, 57, 69, 100, 213, 217, 228, 315, 333, 354, 407, 420, 461, 501, 544, 594, 702, 814]}, "(0, ζ, 0)": {"ζ = 0": [0, 0, 0, 29, 125, 177, 268, 297, 311, 338, 393, 420, 490, 499, 549, 582, 686, 801], "ζ = 1/4*": [-26, 29, 41, 89, 138, 188, 248, 305, 311, 336, 395, 419, 483, 503, 546, 576, 692, 805], "ζ = 1/2": [21, 46, 80, 163, 164, 194, 207, 308, 325, 336, 400, 420, 471, 505, 545, 586, 703, 808], "ζ = 3/4*": [-32, 56, 93, 118, 196, 214, 221, 313, 332, 349, 407, 419, 462, 503, 541, 586, 703, 814], "ζ = 1": [15, 57, 69, 100, 213, 217, 228, 315, 333, 354, 407, 420, 461, 501, 544, 594, 702, 814]}, "(0, 0, ζ)": {"ζ = 0": [0, 0, 0, 125, 126, 177, 224, 277, 338, 393, 420, 487, 490, 549, 577, 582, 655, 801], "ζ = 1/8*": [43, 61, 100, 141, 167, 176, 224, 268, 332, 386, 433, 478, 488, 543, 572, 586, 648, 799], "ζ = 1/4*": [86, 95, 179, 182, 193, 225, 241, 248, 316, 365, 444, 458, 491, 526, 562, 599, 631, 785], "ζ = 3/8*": [106, 118, 186, 225, 230, 231, 232, 302, 317, 332, 408, 479, 499, 500, 554, 597, 633, 760], "ζ = 1/2": [111, 123, 155, 230, 233, 250, 273, 298, 303, 343, 393, 481, 492, 507, 551, 582, 648, 743]}}, "density_of_states": {"bin_width_cm-1": 50, "percent_of_modes": [1, 5, 9, 11, 11, 9, 8, 5, 7, 12, 5, 5, 4, 2, 3, 4, 1]}, "mean_frequency_cm-1": 365, "mean_frequency_by_element_cm-1": {"In": 176, "Mo": 242, "O": 443}, "debye_temperature_of_the_mean_frequency_K": 700, "widest_gap_cm-1": 0, "zero_point_energy_meV_per_atom": 67.8, "vibrational_free_energy_meV_per_atom": {"50 K": 68, "100 K": 66, "200 K": 58, "298 K": 42, "600 K": -43, "1000 K": -210}, "vibrational_entropy_J_per_K_mol_atoms": {"50 K": 1.1, "100 K": 4.4, "200 K": 12.1, "298 K": 18.9, "600 K": 33.8, "1000 K": 45.9}, "isochoric_heat_capacity_J_per_K_mol_atoms": {"50 K": 2.6, "100 K": 7.5, "200 K": 14.9, "298 K": 18.9, "600 K": 23.1, "1000 K": 24.2}, "isochoric_specific_heat_at_298_K_J_per_g_K": 0.413, "mean_on_site_force_constant_N_per_m": {"In": 267, "Mo": 448, "O": 216}, "rms_displacement_along_one_axis_at_298_K_Å": null, "rms_displacement_along_one_axis_at_0_K_Å": null, "rms_displacement_by_axis_at_298_K_Å": null}, "structure": {"cell": {"a": 6.645, "b": 6.781, "c": 3.209}, "sites": [["In", "2a", 0, 0, 0], ["Mo", "2c", 0.5, 0, 0.5], ["O", "4h", 0.2156, 0, 0.5], ["O", "4i", 0, 0.3165, 0]], "relaxed_in": "r²SCAN+U (U = 2.7 eV on Mo)", "starting_structure": "a calculated one from the Alexandria database"}, "ground_state": {"method": "r²SCAN+U", "program": "dft", "energy_above_hull_meV_per_atom": 8, "magnetic_order": "ferromagnetic", "kind_of_order_is_decided_in_this_method": false}, "notes_on_the_results": {"notes": ["For the interpolation, each force constant, apart from the dipoles' part, which is summed by Ewald's method, is shared among its pair's periodic images, with weights that fall as the seventh power of their distance, and the shares are then adjusted to meet Born and Huang's conditions of rotational invariance and zero stress. That leaves the modes at the superlattice's own wavevectors as they were calculated.", "Calculated apart, the lowest mode is 19 cm⁻¹ at q = (1/3, 2/3, 0), where the interpolation gives 10, and 21 cm⁻¹ at q = (1/4, 1/4, 0), where the interpolation gives 20.", "No mode is imaginary at the wavevectors that were calculated. Between them the interpolation dips to 47i cm⁻¹ in a few modes, which is probably its own error. Calculated directly at q = (0, 1/2, 0), where it gave 47i, the lowest mode is 21 cm⁻¹. At its other dips, calculated directly, the lowest mode is 16 cm⁻¹ at q = (0, 4/5, 0).", "The zone's boundary is listed only where a wave doubles the cell. The softest mode there has 95% of its kinetic energy on Mo, and moves the atoms mostly along c. Mo moves furthest.", "The spectrum has no gap wider than 6 cm⁻¹.", "The displacements are unsettled and may be far off, and the sums at 50 to 200 K are less sure than the rest, since they rest on the longest waves, which the interpolation makes too soft.", "A mode at Γ or on the zone's boundary is too soft, beside the calculation's noise, to be sure of its frequency or that it's real.", "The forces are those of its calculated ferromagnetic order at 0 K.", "The dispersion's lines are in the reciprocal axes of the conventional cell, and run from Γ up to the wave that doubles the primitive cell. A point with * is interpolated, which is least sure for the lowest branches, and can make a real mode imaginary, or an imaginary one real. At ζ = 0 the longitudinal modes have their shift for that direction. Here the interpolation may well make the lowest modes too soft.", "The remaining notes are on the crystal's structure and ground state.", "The magnetic order is undecided, since the lowest states are too close to rank with confidence.", "The gap depends on the order: in r²SCAN+U and on the same k-points, another state, with opposed spins and no net moment, has a gap that is 0.22 eV wider.", "A U works against bonds between atoms of Mo or W, and favours moments in their place. In this crystal, atoms of Mo or W have moments, and their polyhedra share edges or faces. Not all such neighbours really bond. But if these do, their moments, their couplings and the gap may be false, and a form with shorter bonds may be more stable. An oxide may also seem much more stable than it is: of 36 with such moments, the U lowered the energy above the hull in 28, and by over 100 meV per atom in 11."]}, "run_times": {"this_property": ["r²SCAN+U single point, 5 runs (6 atoms, spin-polarised): from 11 s (300 k-points) to 34 s (360 k-points) on 4 vCPUs (AMD EPYC), summing to 86 s.", "r²SCAN+U single point, 61 runs (spin-polarised): from 12 s (6 atoms, 432 k-points) to 64 s (36 atoms, 60 k-points) on 16 vCPUs (AMD EPYC), summing to 31 min.", "PBEsol+U single point, 5 runs (6 atoms, spin-polarised): from 4 s (128 k-points) to 10 s (512 k-points) on 4 vCPUs, summing to 31 s.", "PBEsol+U search for the lowest filling of the orbitals, 2 runs (6 atoms, 45 k-points, spin-polarised, light settings): 3 to 12 s each on 4 vCPUs (Intel Xeon).", "PBEsol+U relaxation (6 atoms, 128 k-points, spin-polarised, 6 steps): 10 s on 4 vCPUs (Intel Xeon).", "PBEsol+U single point with band energies, 3 runs (6 atoms, 512 k-points, spin-polarised): from 8 s (bands at 34 k-points) to 14 s (bands at 44 k-points) on 4 vCPUs, summing to 36 s.", "PBEsol+U DFPT permittivity and Born charges with their ground state (6 atoms, 192 k-points, 768-point k-mesh for the field's response in a reduced basis, 1,600-point k-mesh for the sum of the electric susceptibility, spin-polarised): 2.5 min on 4 vCPUs (AMD EPYC).", "phonopy, phonon spectrum and thermal properties from given force constants (6 atoms): 2 s on 4 vCPUs (AMD EPYC).", "phonopy, phonon spectrum and thermal properties from given force constants (6 atoms): 8 s on 1 vCPU (Intel Xeon).", "phonopy, phonon density of states from given force constants (6 atoms): 3 s on 1 vCPU (Intel Xeon).", "phonopy, phonon dispersion from given force constants (6 atoms): 1 s on 1 vCPU (Intel Xeon).", "Together these used 8.6 vCPU-hours."]}}